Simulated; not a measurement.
{"formula": "C14H13N3O", "space_group": "P2_1", "property": "refractive index and optical absorption", "method": {"name": "r²SCAN+rVV10 by independent particles, moved to HSE06's gap, without excitons, local fields, phonons or spin–orbit coupling", "program": "dft", "known_error": "In our tests on three crystals of molecules or rare-gas atoms the refractive index was 6 to 9% too high, partly because their relaxed cells are denser than the measured ones."}, "notes": ["Local fields, which are strong in a molecule or a molecular ion, would lower the index most along its bonds, and can halve the birefringence, though they hardly changed a carbonate's.", "The onsets rest on HSE06's gap, which is too narrow in such crystals, and leave out excitons, which lower a real edge and so take back much of that error, or reverse it. In our two tests, that gap lay 0.3 and 0.4 eV above the measured edge of absorption.", "Coordinates of k are in the reciprocal axes of the conventional cell.", "The remaining notes are on the crystal's structure and ground state.", "In a crystal of molecules, the gap in r²SCAN+rVV10 was typically 35 to 45% narrower than by G₀W₀ in our tests."], "caution": "The crystal's structure or ground state is in some doubt; see the notes after the results.", "structure": {"cell": {"a": 6.194, "b": 9.009, "c": 10.614, "beta": 103.32}, "sites": [["C", "2a", 0.082, 0, 0.1608], ["C", "2a", -0.0429, 0.5381, 0.9698], ["C", "2a", -0.0062, 0.6181, 0.4655], ["C", "2a", 0.0749, 0.4109, 0.8005], ["C", "2a", 0.0951, 0.5921, 0.3621], ["C", "2a", 0.1465, 0.4907, 0.0569], ["C", "2a", 0.2838, 0.0575, 0.2542], ["C", "2a", 0.1044, 0.7103, 0.5624], ["C", "2a", 0.2642, 0.36, 0.8876], ["C", "2a", 0.3037, 0.4006, 0.018], ["C", "2a", 0.3031, 0.6568, 0.3587], ["C", "2a", 0.368, 0.7595, 0.9286], ["C", "2a", 0.3129, 0.7743, 0.56], ["C", "2a", 0.4157, 0.7486, 0.46], ["H", "2a", 0.1663, 0.0703, 0.534], ["H", "2a", 0.1579, 0.1079, 0.9942], ["H", "2a", 0.0502, 0.3807, 0.6992], ["H", "2a", 0.2847, 0.0252, 0.3532], ["H", "2a", 0.0299, 0.7376, 0.6424], ["H", "2a", 0.2406, 0.7359, 0.8421], ["H", "2a", 0.4367, 1.0152, 0.2322], ["H", "2a", 0.2927, 0.1785, 0.25], ["H", "2a", 0.2927, 0.8099, 1.0018], ["H", "2a", 0.4527, 0.6573, 0.9672], ["H", "2a", 0.3793, 0.2883, 0.8535], ["H", "2a", 0.4264, 0.2993, 0.5423], ["H", "2a", 0.3912, 0.846, 0.6397], ["O", "2a", 0.4811, 0.3592, 0.1103], ["N", "2a", 0.0199, 0.5163, 0.2512], ["N", "2a", 0.1789, 0.538, 0.1878], ["N", "2a", 0.3522, 0.6205, 0.245]], "relaxed_in": "r²SCAN+rVV10", "starting_structure": "a measured one from the Crystallography Open Database"}, "values": {"refractive_index_at_long_wavelengths": 1.81, "electronic_permittivity": 3.29, "refractive_index_at_589_nm": 1.88, "refractive_index_at_589_nm_by_polarisation": {"along b": 1.71, "nearly perpendicular to the bc plane": 1.88, "at 3° from c": 2.04}, "birefringence_at_long_wavelengths": 0.28, "birefringence_at_589_nm": 0.33, "abbe_number": 16, "onset_of_direct_absorption_at_1_per_μm_eV": 3.62, "onset_above_band_gap_eV": 0.01, "onset_of_direct_absorption_at_10_per_μm_eV": 3.85, "direct_absorption_at_589_nm_per_μm": 0, "efficiency_of_an_ideal_solar_cell_0.5_μm_thick_by_direct_absorption_percent": 0.8}, "ground_state": {"method": "r²SCAN+rVV10", "program": "dft", "energy_above_hull_meV_per_atom": 246, "magnetic_order": "none"}, "notes_on_the_results": {"notes": ["Every transition is moved up by 0.77 eV, which makes the least direct gap 3.61 eV, as in HSE06. That is also its band gap.", "The transition across r²SCAN+rVV10's least direct gap, at the zone-boundary point k = (0.5, 0, 0), is weak: its Kane energy 2|p|²/m is 0.35 eV, as a mean over polarisations. The first transition at that point whose mean Kane energy is 1 eV or more lies 0.87 eV higher.", "Some polarisation reaches 1 per μm at 3.61 eV, and at 3.85 eV all of them do, a spread of 0.23 eV. The first polarisation lies at 19° from c and the last at 25° from a, 83° apart.", "Up to 11 eV, the mean ε₂, smoothed by 0.1 eV, has 6 peaks, of which the lowest in energy and the most prominent are 2.6 at 4.3 eV, 5.0 at 4.7 eV, 2.9 at 5.5 eV and 4.1 at 6.3 eV.", "The remaining notes are on the crystal's structure and ground state.", "The crystal's relaxation moved far from the starting structure.", "Its volume ends 9% smaller and its cell's a ends 13% shorter than in the measured structure from which it began. The calculation leaves out thermal and zero-point expansion."]}, "run_times": {"this_property": ["HSE06 single point with band energies (62 atoms, 20 k-points, bands at 6 k-points): 37 s on 32 vCPUs (Intel Xeon).", "r²SCAN+rVV10 single point with independent-particle optics (62 atoms, 36 k-points, 234 bands, k·p interpolation between the k-points): 32 s on 16 vCPUs (AMD EPYC).", "r²SCAN+rVV10 single point with independent-particle optics (62 atoms, 36 k-points, 1 k-point for the optics, 85 empty bands): 63 s on 16 vCPUs (Intel Xeon).", "Together these used 45 vCPU-minutes."]}}